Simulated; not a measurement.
{"formula": "Hf3Pd3Al2", "space_group": "P6_3/mcm", "property": "optical response and colour of a metal", "method": {"name": "r²SCAN", "program": "dft", "known_error": "In our tests on 21 metals, its reflectance near 633 nm missed the measured one by 4 percentage points in the median, but by 19 to 28 in copper, TiN and AuAl₂, and in an earlier test by 38 in VN."}, "notes": ["The spectrum is that of independent particles, without local fields or spin–orbit coupling. The free electrons' damping isn't calculated, but taken as 0.1 eV. The transitions between bands are smeared by 0.1 eV, and their lifetimes, which would smooth peaks and dips, are left out.", "A reflectance is a flat surface's at normal incidence, and the colour is that of its mirror reflection in daylight. They and ε are means over polarisations. The film is free-standing and has that mean ε, and the sunlight is AM1.5G. The sphere is far smaller than the wavelength, and a value for a range is a mean over photon energy. The dip is the lowest clear local minimum from 390 to 750 nm, and its place is only rough.", "The lowest plasmon is taken as the first energy at which ε₁ rises through zero with an ε₂ under 2, or under 5 if that zero is sharp. The strongest peak of energy loss can lie far higher. Over 8 eV ε₁ often grazes zero, so the plasmon can be many eV wide, and another zero could have counted. Its energy hasn't been tested against measurement."], "values": {"unscreened_plasma_energy_of_free_electrons_eV": 2.79, "least_unscreened_plasma_energy_over_polarisations_eV": 2.32, "polarisation_of_plasmon_and_onset": "along c", "lowest_plasmon_eV": 15.71, "interband_onset_eV": null, "reflectance_percent": {"450 nm": 53, "550 nm": 56, "633 nm": 51, "650 nm": 51}, "permittivity_at_633_nm": {"ε1": 8.7, "ε2": 22}, "dip_in_reflectance": {"wavelength_nm": 630, "reflectance_percent": 51}, "interband_ε2": {"0.5 eV": 61, "0.75 eV": 40, "1 eV": 32, "1.25 eV": 30, "1.5 eV": 23, "2 eV": 23, "3 eV": 12, "5 eV": 10}, "colour_CIELAB": {"L*": 79, "a*": -4, "b*": 2, "C*": 4}, "sunlight_absorbed_by_an_opaque_piece_percent": 43, "daylight_through_a_10_nm_film_percent": 18, "width_of_hyperbolic_range_eV": 0.0, "absorption_of_a_small_sphere_in_water_um2_per_um3": {"400 to 700 nm": 15, "700 to 1350 nm": 4.8}, "mean_interband_ε2_from_800_to_2500_nm": 35}, "structure": {"cell": {"a": 7.85, "c": 5.222}, "sites": [["Hf", "6g", 0.2492, 0, 0.25], ["Pd", "6g", 0.5969, 0, 0.25], ["Al", "4d", "1/3", "2/3", 0]], "relaxed_in": "r²SCAN", "starting_structure": "a calculated one from the Alexandria database"}, "ground_state": {"method": "r²SCAN", "program": "dft", "energy_above_hull_meV_per_atom": 5, "magnetic_order": "none"}, "notes_on_the_results": {"notes": ["The free electrons' plasma energy is 2.79 eV (2.3 across c and 3.5 along c). The plasmon is given for light polarised along c, where the crystal conducts best. That polarisation's ε₁ first rises through zero at 1.99 eV, but with an ε₂ of 11 that is too damped to count as a plasmon. The lowest zero that is sharp, or has little loss, is the plasmon at 15.71 eV.", "Up to 8 eV, the mean ε₂ of the transitions between bands has local peaks of 26 at 2.2 eV and 12 at 4.6 eV. For light polarised along c, the ε₂ of the transitions between bands is already over 1 at 0.3 eV, the lowest energy that is looked at, so no onset is given. A clear window, in which it stays under 1 just above the plasmon, is looked for only where the plasmon lies under 5 eV.", "At 633 nm, by axis, ε is 14 + 27i across c and −0.84 + 11i along c. Depending on the polarisation, it reflects 54% across c and 45% along c, a contrast of 9 points.", "The absorption of a small sphere of it in water has no strong, clear peak between 0.5 and 5 eV, but rises to 48 μm² per μm³ by 5 eV. The sphere's plasmon needs ε₁ near −3.5 and a small ε₂.", "From 0.76 eV to 1.99 eV, ε₁ is negative for one polarisation and positive for another, and that is the widest of several such stretches. But to count as hyperbolic it has to be larger in size than ε₂ in both, and no such range is 0.05 eV wide. Within that stretch it comes nearest at 1.78 eV, where ε is 13 + 20i across c and −7.9 + 12i along c."]}, "run_times": {"this_property": ["r²SCAN single point with independent-particle optics (16 atoms, 324 k-points, 281 bands, k·p interpolation between the k-points): 4.0 min on 4 vCPUs (AMD EPYC)."]}}